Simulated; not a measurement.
{"formula": "YNiSn", "space_group": "P-62m", "property": "surface energy and work function", "of": {"face": "(1 0 -1 0)", "terminations": ["YNiSn, with Sn at 1.61 Å beneath it as cut", "Sn, with Ni at 0.49 Å beneath it as cut"]}, "method": {"name": "r²SCAN on a slab", "program": "dft", "known_error": "In our r²SCAN tests, work functions were 0.2 eV too low on average and up to 0.7 (37 faces of 16 crystals), and five elements' mean surface energies within 21% of measurement; compounds' are untested."}, "notes": ["The slab has no spin, so any moment that Ni would take up at the face is left out.", "The surface stress is rough: in our test on one face of a metal, it went from 0.8 to 1.9 N/m with the mesh and the thickness.", "The slab's two sides differ, so its energy and stress are their means, and any pair of numbers is in the order of the terminations.", "The slab is bare and stoichiometric. A learned potential (PET-OMat) chose its cut and starting positions, from which r²SCAN relaxed it, with its middle held. A reconstruction may have been missed, and no other thickness was tried.", "The values leave out spin–orbit coupling."], "values": {"mean_surface_energy_J_per_m2": 1.37, "work_function_eV": [3.87, 4.56], "mean_tensile_surface_stress_averaged_over_directions_N_per_m": 1.3, "outer_atoms_move_out_from_slab_middle_A": [{"Sn": 0.17, "Ni": -0.28, "Y": -0.14}, {"Sn": 0.11}]}, "structure": {"cell": {"a": 7.243, "c": 3.93}, "sites": [["Y", "3f", 0.4078, 0, 0], ["Ni", "1a", 0, 0, 0], ["Ni", "2d", "1/3", "2/3", 0.5], ["Sn", "3g", 0.7442, 0, 0.5]], "relaxed_in": "r²SCAN", "starting_structure": "a calculated one from the Materials Cloud three-dimensional crystals database, as copied in the data set Massive Atomic Diversity", "slab": {"atoms": 18, "thickness_A": 12.5, "surface_cell": {"a": 3.93, "b": 7.24, "gamma": 90.0}}}, "ground_state": {"method": "r²SCAN", "program": "dft", "energy_above_hull_meV_per_atom": 25, "magnetic_order": "none"}, "notes_on_the_results": {"notes": ["The cut breaks 14.1 Y–Sn (3.25 Å), 10.5 Ni–Sn (2.70 to 2.74 Å), 10.5 Y–Ni (2.95 Å) and 7.0 Sn–Sn (3.21 Å) bonds per nm², for the two new faces together.", "Another cut of this face gives 1.38 J/m².", "The remaining notes are on the crystal's structure and ground state.", "The crystal lies 25 meV per atom above another structure of this formula, a measured one (COD 1523634) in space group Pnma."]}, "run_times": {"this_property": ["The learned potential PET-OMat, first guess at the structure, which DFT may not use (9 atoms): 11 s on 4 vCPUs (AMD EPYC).", "The learned potential PET-OMat, screening and relaxations of candidate slabs, 3 runs (at most 112 atoms): from 17 s (1 face) to 3.7 min (10 faces) on 16 vCPUs, summing to 4.7 min.", "r²SCAN relaxation in a fixed cell, 4 runs (cell with vacuum, 5 steps): from 35 s (27 atoms, 25 k-points) to 73 s (36 atoms, 30 k-points) on 16 vCPUs, summing to 3.1 min.", "r²SCAN single point, 5 runs: from 27 s (18 atoms, 112 k-points, cell with vacuum) to 1.8 min (18 atoms, 616 k-points) on 16 vCPUs, summing to 4.3 min.", "r²SCAN single point, 3 runs (9 atoms): from 42 s (1,088 k-points) to 2.8 min (1,232 k-points) on 4 vCPUs (Intel Xeon), summing to 6.2 min.", "Together these used 3.7 vCPU-hours.", "These runs were for 4 cuts of its faces together."]}}